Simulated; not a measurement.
{"formula": "Ca5TiSn4(BO3)10", "space_group": "P-1", "property": "elastic stiffness", "method": {"name": "r²SCAN, from the stresses under strains of about 1% with the atoms relaxed, at 0 K", "program": "dft", "known_error": "In our tests of r²SCAN on semiconductors and insulators without moments, the bulk modulus was typically 6% from the measured one (167 crystals), and the shear modulus 4%, mostly too high (57)."}, "notes": ["The constants are the independent ones, in Voigt's notation, with x along a and y in the plane of a and b.", "The first three moduli are a polycrystal's, as Hill's means of Reuss's and Voigt's bounds, and they give the sound speeds and the Debye temperature. The hydrostatic bulk modulus is a single crystal's, in the limit of zero pressure. The minimum conductivity is Cahill's estimate of what vibrations alone would carry in the same solid fully disordered, at high temperature, and isn't the crystal's.", "An elastically stable crystal can still have unstable vibrations.", "The values leave out spin–orbit coupling.", "The remaining notes are on the crystal's structure and ground state.", "In a wide-gap oxide of Ti, V, Nb, Ta, Mo or W, the gap in r²SCAN is typically 0 to 15% below the measured edge of absorption, by our tests."], "values": {"bulk_modulus_GPa": 129, "shear_modulus_GPa": 64.3, "young_modulus_GPa": 165, "poisson_ratio": 0.29, "elastically_stable": true, "elastic_constants_GPa": {"C11": 287, "C12": 67.3, "C13": 107, "C22": 172, "C23": 101, "C33": 219, "C44": 71.5, "C55": 103, "C66": 45.1, "C14": -6.4, "C15": -6.4, "C16": 11.6, "C24": 30.5, "C25": -8.3, "C26": -7.5, "C34": 38.2, "C35": 14.3, "C36": -4.3, "C45": -4.1, "C46": -8.2, "C56": 7.0}, "density_g_per_cm3": 3.99, "hydrostatic_bulk_modulus_GPa": 122, "bulk_modulus_bounds_GPa": [122, 137], "shear_modulus_bounds_GPa": [57.7, 70.8], "universal_anisotropy_index": 1.3, "bulk_over_shear_modulus": 2.01, "young_moduli_along_x_y_z_GPa": [215, 119, 128], "linear_compressibilities_along_x_y_z_per_TPa": [1.53, 4.37, 2.32], "longitudinal_sound_speed_km_per_s": 7.33, "transverse_sound_speed_km_per_s": 4.01, "mean_sound_speed_km_per_s": 4.47, "debye_temperature_K": 601, "minimum_lattice_thermal_conductivity_W_per_m_K": 1.7}, "structure": {"cell": {"a": 4.857, "b": 6.029, "c": 18.91, "alpha": 96.89, "beta": 97.36, "gamma": 90.03}, "sites": [["Ca", "1a", 0, 0, 0], ["Ca", "2i", 0.2019, 0.8021, 0.4006], ["Ca", "2i", 0.4033, 0.6017, 0.8044], ["Ti", "1e", 0.5, 0.5, 0], ["Sn", "2i", 0.1039, 0.9011, 0.1995], ["Sn", "2i", 0.3016, 0.6986, 0.6014], ["B", "2i", 0.0437, 0.4754, 0.0936], ["B", "2i", 0.1499, 0.3299, 0.3028], ["B", "2i", 0.247, 0.2733, 0.4955], ["B", "2i", 0.3483, 0.1271, 0.7051], ["B", "2i", 0.4464, 0.076, 0.8976], ["O", "2i", 0.0333, 0.414, 0.8442], ["O", "2i", 0.0569, 0.1623, 0.443], ["O", "2i", 0.0681, 0.1418, 0.7092], ["O", "2i", 0.1303, 0.6539, 0.693], ["O", "2i", 0.1578, 0.633, 0.9565], ["O", "2i", 0.1601, 0.3848, 0.5564], ["O", "2i", 0.242, 0.2165, 0.2429], ["O", "2i", 0.2537, 0.9625, 0.8462], ["O", "2i", 0.2755, 0.9493, 0.1083], ["O", "2i", 0.3201, 0.4578, 0.0848], ["O", "2i", 0.3374, 0.4409, 0.356], ["O", "2i", 0.366, 0.1983, 0.9574], ["O", "2i", 0.4406, 0.0143, 0.6452], ["O", "2i", 0.4653, 0.7611, 0.2416], ["O", "2i", 0.474, 0.7444, 0.5099]], "relaxed_in": "r²SCAN", "starting_structure": "a calculated one from the Materials Project"}, "ground_state": {"method": "r²SCAN", "program": "dft", "energy_above_hull_meV_per_atom": 3, "magnetic_order": "none"}, "run_times": {"this_property": ["r²SCAN relaxation in a fixed cell for the elastic constants, 13 runs (50 atoms, 40 k-points): from 21 s (3 steps) to 2.2 min (4 steps) on 16 vCPUs, summing to 14 min."]}}